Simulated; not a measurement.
{"material": "amorphous Al₀.₇B₀.₃O₁.₅ on GaN", "family": "amorphous insulators on GaN and silicon carbide", "design": {"channel": "GaN", "host": "Al", "guest": "B", "share": 0.3, "nitrogen": 0}, "what": "one periodic stack of amorphous Al₀.₇B₀.₃O₁.₅ and GaN(0001), with two interfaces", "formula": "Al38Ga120B16H18N120O90", "method": "Quenched from the melt with the learned potential PET-MAD, and partly relaxed in r²SCAN with the channel's inner planes held. The barriers use this stack's line-up, HSE06 edges for the channel, and dielectric-dependent PBE0 edges for the vibrating glass. The channel is two mirrored halves, whose backs are capped with hydrogen and face each other across a gap.", "check_against_measurements": {"summary": "Barriers for holes were compared with 18 photoemission values from three groups, mostly of simple oxides on GaN. A change of insulator within one group's values was 0.63 eV off, against 1.03 eV for predicting no change, but among the metal oxides alone it was hardly better than predicting no change. Barriers for electrons failed the same check (1.6 eV off, no better than no change), and oxynitrides, the interface's own dipole and the other properties are unchecked.", "properties": {"barrier for holes": {"bar": "missed, with an error in a change of 0.63 eV, where 0.5 was allowed and predicting no change gives 1.03", "least_change_taken_as_resolved": "0.65 eV"}}, "failed": {"barrier for electrons": "an error in a change of 1.63 eV, against a bar of 0.50 and 1.60 for predicting no change"}}, "known_limit": "Against 12 measured cases on GaN and SiC, ten of this method's conduction edges were within about 0.8 eV, as often high as low. MgO's was about 3 eV too low, and that of an oxide of Al and Ti 1.5 eV too high. So a change in the barrier for electrons between insulators was no better than predicting none.", "caveats": ["By our own rule, a cell is partly crystallised if its cations' strongest Bragg peak is over half a perfect crystal's. Glassy ones have 0.15 to 0.4 of it, and some lie between.", "The hybrid's gaps of these glasses can miss those of real films by about 2 eV either way. Silica's is 9.9 eV against a measured 8.9 (Afanas'ev and Stesmans, 2000), and MgO's barriers on GaN are 2.3 eV for holes and 0.1 for electrons, against a measured 1.2 and 2.8 (Supardan and colleagues, 2019)."], "against_photoemission": "This very pair wasn't compared. In the check's Al₂O₃ on GaN, the insulator's conduction edge over the channel's valence edge is 0.13 eV above the median of 3 series of measurements (whose values span 0.8 eV), and the barrier for holes is within 0.1 eV of the median of 2 series of measurements (whose values span 0.8 eV). This design may miss by another amount.", "quench_ps": 13.8, "partly_crystallised": false, "strongest_bragg_peak_of_the_cations": 0.212, "barriers_ev": {"electrons": 3.586, "holes": 1.42}, "r2scan_gap_at_one_k_point_ev": 1.638, "largest_force_left_ev_angstrom": 0.511, "structure_from_learned_potential": {"lattice_angstrom": [[9.567, 5.524, 0.0], [-9.567, 5.524, 0.0], [0.0, 0.0, 48.312]], "sites_fractional": [["Ga", 0.9969, 0.4936, 0.579], ["Ga", 0.1569, 0.8316, 0.5826], ["Ga", 0.9888, 0.9969, 0.5797], ["Ga", 0.166, 0.3307, 0.5818], ["Ga", 0.3321, 0.6619, 0.5799], ["Ga", 0.3216, 0.1602, 0.5803], ["Ga", 0.4954, 0.5006, 0.5788], ["Ga", 0.6638, 0.8323, 0.5789], ["Ga", 0.4889, 0.9919, 0.5807], ["Ga", 0.6611, 0.3334, 0.5814], ["Ga", 0.8257, 0.6654, 0.5815], ["Ga", 0.8251, 0.1661, 0.5803], ["N", 0.1645, 0.6672, 0.5691], ["N", 0.3247, 0.9945, 0.5683], ["N", 0.1573, 0.163, 0.567], ["N", 0.3274, 0.4956, 0.5662], ["N", 0.4958, 0.8299, 0.5669], ["N", 0.492, 0.329, 0.5684], ["N", 0.6627, 0.6667, 0.566], ["N", 0.8257, 0.0, 0.5667], ["N", 0.6544, 0.1638, 0.5676], ["N", 0.8309, 0.5, 0.5678], ["N", 0.9933, 0.8303, 0.5676], ["N", 0.9976, 0.3266, 0.567], ["Ga", 0.1666, 0.6675, 0.5275], ["Ga", 0.3322, 0.9991, 0.5273], ["Ga", 0.1653, 0.1668, 0.5269], ["Ga", 0.3322, 0.499, 0.5264], ["Ga", 0.4997, 0.833, 0.5266], ["Ga", 0.4993, 0.3325, 0.5273], ["Ga", 0.6668, 0.667, 0.5263], ["Ga", 0.8327, 0.0004, 0.5265], ["Ga", 0.6649, 0.1665, 0.5272], ["Ga", 0.8329, 0.5003, 0.5272], ["Ga", 0.9992, 0.8326, 0.5272], ["Ga", 0.0002, 0.3318, 0.5269], ["N", 0.0, 0.5, 0.5138], ["N", 0.1667, 0.8333, 0.5138], ["N", 0.0, 0.0, 0.5138], ["N", 0.1667, 0.3333, 0.5138], ["N", 0.3333, 0.6667, 0.5138], ["N", 0.3333, 0.1667, 0.5138], ["N", 0.5, 0.5, 0.5138], ["N", 0.6667, 0.8333, 0.5138], ["N", 0.5, 0.0, 0.5138], ["N", 0.6667, 0.3333, 0.5138], ["N", 0.8333, 0.6667, 0.5138], ["N", 0.8333, 0.1667, 0.5138], ["Ga", 0.0, 0.5, 0.4732], ["Ga", 0.1667, 0.8333, 0.4732], ["Ga", 0.0, 0.0, 0.4732], ["Ga", 0.1667, 0.3333, 0.4732], ["Ga", 0.3333, 0.6667, 0.4732], ["Ga", 0.3333, 0.1667, 0.4732], ["Ga", 0.5, 0.5, 0.4732], ["Ga", 0.6667, 0.8333, 0.4732], ["Ga", 0.5, 0.0, 0.4732], ["Ga", 0.6667, 0.3333, 0.4732], ["Ga", 0.8333, 0.6667, 0.4732], ["Ga", 0.8333, 0.1667, 0.4732], ["N", 0.1667, 0.6667, 0.46], ["N", 0.3333, 1.0, 0.46], ["N", 0.1667, 0.1667, 0.46], ["N", 0.3333, 0.5, 0.46], ["N", 0.5, 0.8333, 0.46], ["N", 0.5, 0.3333, 0.46], ["N", 0.6667, 0.6667, 0.46], ["N", 0.8333, 1.0, 0.46], ["N", 0.6667, 0.1667, 0.46], ["N", 0.8333, 0.5, 0.46], ["N", 0.0, 0.8333, 0.46], ["N", 1.0, 0.3333, 0.46], ["Ga", 0.1667, 0.6667, 0.4195], ["Ga", 0.3333, 1.0, 0.4195], ["Ga", 0.1667, 0.1667, 0.4195], ["Ga", 0.3333, 0.5, 0.4195], ["Ga", 0.5, 0.8333, 0.4195], ["Ga", 0.5, 0.3333, 0.4195], ["Ga", 0.6667, 0.6667, 0.4195], ["Ga", 0.8333, 1.0, 0.4195], ["Ga", 0.6667, 0.1667, 0.4195], ["Ga", 0.8333, 0.5, 0.4195], ["Ga", 0.0, 0.8333, 0.4195], ["Ga", 1.0, 0.3333, 0.4195], ["N", 0.0, 0.5, 0.4062], ["N", 0.1667, 0.8333, 0.4062], ["N", 0.0, 0.0, 0.4062], ["N", 0.1667, 0.3333, 0.4062], ["N", 0.3333, 0.6667, 0.4062], ["N", 0.3333, 0.1667, 0.4062], ["N", 0.5, 0.5, 0.4062], ["N", 0.6667, 0.8333, 0.4062], ["N", 0.5, 0.0, 0.4062], ["N", 0.6667, 0.3333, 0.4062], ["N", 0.8333, 0.6667, 0.4062], ["N", 0.8333, 0.1667, 0.4062], ["Ga", 0.0, 0.5, 0.3657], ["Ga", 0.1667, 0.8333, 0.3657], ["Ga", 0.0, 0.0, 0.3657], ["Ga", 0.1667, 0.3333, 0.3657], ["Ga", 0.3333, 0.6667, 0.3657], ["Ga", 0.3333, 0.1667, 0.3657], ["Ga", 0.5, 0.5, 0.3657], ["Ga", 0.6667, 0.8333, 0.3657], ["Ga", 0.5, 0.0, 0.3657], ["Ga", 0.6667, 0.3333, 0.3657], ["Ga", 0.8333, 0.6667, 0.3657], ["Ga", 0.8333, 0.1667, 0.3657], ["N", 0.1667, 0.6667, 0.3525], ["N", 0.3333, 1.0, 0.3525], ["N", 0.1667, 0.1667, 0.3525], ["N", 0.3333, 0.5, 0.3525], ["N", 0.5, 0.8333, 0.3525], ["N", 0.5, 0.3333, 0.3525], ["N", 0.6667, 0.6667, 0.3525], ["N", 0.8333, 1.0, 0.3525], ["N", 0.6667, 0.1667, 0.3525], ["N", 0.8333, 0.5, 0.3525], ["N", 0.0, 0.8333, 0.3525], ["N", 1.0, 0.3333, 0.3525], ["H", 0.3333, 1.0, 0.3314], ["H", 0.1667, 0.1667, 0.3314], ["H", 0.3333, 0.5, 0.3314], ["H", 0.5, 0.8333, 0.3314], ["H", 0.6667, 0.6667, 0.3314], ["H", 0.6667, 0.1667, 0.3314], ["H", 0.8333, 0.5, 0.3314], ["H", 0.0, 0.8333, 0.3314], ["H", 1.0, 0.3333, 0.3314], ["Ga", 0.0055, 0.5083, 0.0013], ["Ga", 0.1717, 0.8401, 0.9982], ["Ga", 0.0007, 0.0034, 0.0001], ["Ga", 0.1672, 0.3372, 0.0016], ["Ga", 0.3388, 0.6753, 0.9984], ["Ga", 0.3316, 0.1688, 0.0008], ["Ga", 0.4966, 0.4958, 0.9987], ["Ga", 0.6693, 0.8361, 0.0001], ["Ga", 0.5023, 0.0045, 0.0021], ["Ga", 0.666, 0.3325, 0.0008], ["Ga", 0.8299, 0.6696, 0.0032], ["Ga", 0.8388, 0.1723, 0.0019], ["N", 0.1717, 0.6756, 0.0129], ["N", 0.3344, 0.0039, 0.0137], ["N", 0.1667, 0.1707, 0.0145], ["N", 0.3359, 0.5056, 0.0122], ["N", 0.5056, 0.8384, 0.0138], ["N", 0.5001, 0.333, 0.0136], ["N", 0.6612, 0.662, 0.0132], ["N", 0.8367, 0.0046, 0.0136], ["N", 0.6713, 0.1708, 0.0143], ["N", 0.8334, 0.503, 0.0123], ["N", 0.9999, 0.8332, 0.0125], ["N", 0.0031, 0.3405, 0.0141], ["Ga", 0.1685, 0.6689, 0.0534], ["Ga", 0.3332, 0.0004, 0.0539], ["Ga", 0.1668, 0.1672, 0.0542], ["Ga", 0.3342, 0.5014, 0.0532], ["Ga", 0.5008, 0.8335, 0.0538], ["Ga", 0.4996, 0.3332, 0.0538], ["Ga", 0.6649, 0.6656, 0.054], ["Ga", 0.834, 0.0004, 0.0539], ["Ga", 0.6672, 0.167, 0.0544], ["Ga", 0.8333, 0.4998, 0.054], ["Ga", 0.0012, 0.8341, 0.0537], ["Ga", 0.0007, 0.334, 0.0544], ["N", 0.0, 0.5, 0.067], ["N", 0.1667, 0.8333, 0.067], ["N", 0.0, 0.0, 0.067], ["N", 0.1667, 0.3333, 0.067], ["N", 0.3333, 0.6667, 0.067], ["N", 0.3333, 0.1667, 0.067], ["N", 0.5, 0.5, 0.067], ["N", 0.6667, 0.8333, 0.067], ["N", 0.5, 0.0, 0.067], ["N", 0.6667, 0.3333, 0.067], ["N", 0.8333, 0.6667, 0.067], ["N", 0.8333, 0.1667, 0.067], ["Ga", 0.0, 0.5, 0.1075], ["Ga", 0.1667, 0.8333, 0.1075], ["Ga", 0.0, 0.0, 0.1075], ["Ga", 0.1667, 0.3333, 0.1075], ["Ga", 0.3333, 0.6667, 0.1075], ["Ga", 0.3333, 0.1667, 0.1075], ["Ga", 0.5, 0.5, 0.1075], ["Ga", 0.6667, 0.8333, 0.1075], ["Ga", 0.5, 0.0, 0.1075], ["Ga", 0.6667, 0.3333, 0.1075], ["Ga", 0.8333, 0.6667, 0.1075], ["Ga", 0.8333, 0.1667, 0.1075], ["N", 0.1667, 0.6667, 0.1208], ["N", 0.3333, 1.0, 0.1208], ["N", 0.1667, 0.1667, 0.1208], ["N", 0.3333, 0.5, 0.1208], ["N", 0.5, 0.8333, 0.1208], ["N", 0.5, 0.3333, 0.1208], ["N", 0.6667, 0.6667, 0.1208], ["N", 0.8333, 1.0, 0.1208], ["N", 0.6667, 0.1667, 0.1208], ["N", 0.8333, 0.5, 0.1208], ["N", 0.0, 0.8333, 0.1208], ["N", 1.0, 0.3333, 0.1208], ["Ga", 0.1667, 0.6667, 0.1613], ["Ga", 0.3333, 1.0, 0.1613], ["Ga", 0.1667, 0.1667, 0.1613], ["Ga", 0.3333, 0.5, 0.1613], ["Ga", 0.5, 0.8333, 0.1613], ["Ga", 0.5, 0.3333, 0.1613], ["Ga", 0.6667, 0.6667, 0.1613], ["Ga", 0.8333, 1.0, 0.1613], ["Ga", 0.6667, 0.1667, 0.1613], ["Ga", 0.8333, 0.5, 0.1613], ["Ga", 0.0, 0.8333, 0.1613], ["Ga", 1.0, 0.3333, 0.1613], ["N", 0.0, 0.5, 0.1745], ["N", 0.1667, 0.8333, 0.1745], ["N", 0.0, 0.0, 0.1745], ["N", 0.1667, 0.3333, 0.1745], ["N", 0.3333, 0.6667, 0.1745], ["N", 0.3333, 0.1667, 0.1745], ["N", 0.5, 0.5, 0.1745], ["N", 0.6667, 0.8333, 0.1745], ["N", 0.5, 0.0, 0.1745], ["N", 0.6667, 0.3333, 0.1745], ["N", 0.8333, 0.6667, 0.1745], ["N", 0.8333, 0.1667, 0.1745], ["Ga", 0.0, 0.5, 0.215], ["Ga", 0.1667, 0.8333, 0.215], ["Ga", 0.0, 0.0, 0.215], ["Ga", 0.1667, 0.3333, 0.215], ["Ga", 0.3333, 0.6667, 0.215], ["Ga", 0.3333, 0.1667, 0.215], ["Ga", 0.5, 0.5, 0.215], ["Ga", 0.6667, 0.8333, 0.215], ["Ga", 0.5, 0.0, 0.215], ["Ga", 0.6667, 0.3333, 0.215], ["Ga", 0.8333, 0.6667, 0.215], ["Ga", 0.8333, 0.1667, 0.215], ["N", 0.1667, 0.6667, 0.2283], ["N", 0.3333, 1.0, 0.2283], ["N", 0.1667, 0.1667, 0.2283], ["N", 0.3333, 0.5, 0.2283], ["N", 0.5, 0.8333, 0.2283], ["N", 0.5, 0.3333, 0.2283], ["N", 0.6667, 0.6667, 0.2283], ["N", 0.8333, 1.0, 0.2283], ["N", 0.6667, 0.1667, 0.2283], ["N", 0.8333, 0.5, 0.2283], ["N", 0.0, 0.8333, 0.2283], ["N", 1.0, 0.3333, 0.2283], ["H", 0.3333, 1.0, 0.2494], ["H", 0.1667, 0.1667, 0.2494], ["H", 0.3333, 0.5, 0.2494], ["H", 0.5, 0.8333, 0.2494], ["H", 0.6667, 0.6667, 0.2494], ["H", 0.6667, 0.1667, 0.2494], ["H", 0.8333, 0.5, 0.2494], ["H", 0.0, 0.8333, 0.2494], ["H", 1.0, 0.3333, 0.2494], ["Al", 0.4639, 0.8649, 0.9439], ["O", 0.5647, 0.8927, 0.7623], ["O", 0.5141, 0.527, 0.6164], ["B", 0.2072, 0.6319, 0.7386], ["O", 0.9402, 0.1755, 0.6865], ["O", 0.9815, 0.7401, 0.8452], ["O", 0.0059, 0.5473, 0.8738], ["B", 0.5247, 0.3406, 0.6802], ["Al", 0.4993, 0.1614, 0.8016], ["B", 0.7435, 0.6392, 0.9177], ["O", 0.8291, 0.8956, 0.9225], ["B", 0.692, 0.1627, 0.8885], ["O", 0.4537, 0.3529, 0.6549], ["Al", 0.1129, 0.3963, 0.8312], ["O", 0.3405, 0.7963, 0.8557], ["O", 0.5217, 0.0244, 0.964], ["O", 0.8361, 0.6696, 0.8968], ["Al", 0.9977, 0.0123, 0.9155], ["Al", 0.5548, 0.6096, 0.8338], ["Al", 0.1123, 0.9927, 0.6354], ["B", 0.9363, 0.4585, 0.7403], ["O", 0.7241, 0.8204, 0.966], ["O", 0.07, 0.6676, 0.9244], ["O", 0.1528, 0.9517, 0.7078], ["Al", 0.0049, 0.2822, 0.9428], ["Al", 0.9713, 0.832, 0.6954], ["O", 0.4385, 0.4018, 0.7503], ["O", 0.0774, 0.5221, 0.7461], ["O", 0.6188, 0.0334, 0.6659], ["O", 0.6356, 0.9226, 0.9344], ["O", 0.96, 0.9748, 0.6177], ["Al", 0.2852, 0.2719, 0.6402], ["Al", 0.85, 0.54, 0.6883], ["Al", 0.6402, 0.5001, 0.6383], ["B", 0.9613, 0.2944, 0.672], ["B", 0.5661, 0.0114, 0.7695], ["O", 0.5017, 0.4367, 0.7031], ["O", 0.3272, 0.6266, 0.7391], ["O", 0.3457, 0.6403, 0.6182], ["B", 0.8332, 0.652, 0.8393], ["O", 0.8207, 0.52, 0.8342], ["O", 0.9638, 0.9936, 0.7022], ["O", 0.882, 0.4621, 0.7156], ["Al", 0.6047, 0.4137, 0.942], ["Al", 0.8155, 0.8246, 0.6386], ["O", 0.7419, 0.695, 0.8392], ["Al", 0.0482, 0.7141, 0.6491], ["Al", 0.4333, 0.374, 0.8872], ["Al", 0.493, 0.3827, 0.7824], ["O", 0.6788, 0.1425, 0.7605], ["O", 0.6132, 0.2163, 0.8286], ["O", 0.4734, 0.9435, 0.619], ["O", 0.1724, 0.2971, 0.8173], ["Al", 0.6297, 0.6223, 0.6963], ["O", 0.6197, 0.6421, 0.9142], ["Al", 0.972, 0.3825, 0.8848], ["Al", 0.4958, 0.0518, 0.6862], ["O", 0.1745, 0.026, 0.8315], ["Al", 0.1508, 0.2353, 0.8842], ["O", 0.9516, 0.397, 0.8268], ["O", 0.0447, 0.7137, 0.6875], ["O", 0.2911, 0.1602, 0.9623], ["O", 0.0392, 0.0105, 0.9636], ["O", 0.5134, 0.5459, 0.8713], ["O", 0.6062, 0.3028, 0.7756], ["B", 0.3314, 0.6929, 0.8393], ["Al", 0.2029, 0.8671, 0.9219], ["B", 0.0372, 0.5436, 0.9372], ["O", 0.0219, 0.5149, 0.964], ["O", 0.8478, 0.3041, 0.6655], ["O", 0.1618, 0.3323, 0.9625], ["O", 0.8457, 0.1977, 0.9631], ["O", 0.4905, 0.2056, 0.6893], ["Al", 0.8386, 0.3858, 0.6359], ["O", 0.7151, 0.2014, 0.9154], ["Al", 0.0899, 0.9294, 0.8592], ["O", 0.7813, 0.1579, 0.6169], ["O", 0.5902, 0.7487, 0.7102], ["O", 0.0212, 0.1853, 0.9161], ["Al", 0.6509, 0.0075, 0.632], ["O", 0.6854, 0.3743, 0.6193], ["Al", 0.5138, 0.6705, 0.6346], ["O", 0.2718, 0.2586, 0.7161], ["O", 0.4644, 0.0091, 0.7856], ["O", 0.9732, 0.846, 0.6577], ["Al", 0.3537, 0.8082, 0.6447], ["Al", 0.4811, 0.7881, 0.7345], ["Al", 0.6775, 0.1651, 0.9493], ["O", 0.2236, 0.7598, 0.7313], ["O", 0.6633, 0.8432, 0.6197], ["O", 0.1923, 0.8999, 0.9612], ["O", 0.9993, 0.4508, 0.616], ["O", 0.4701, 0.4338, 0.9614], ["O", 0.6401, 0.656, 0.6587], ["O", 0.1329, 0.8468, 0.887], ["Al", 0.7748, 0.3351, 0.8375], ["Al", 0.4597, 0.8722, 0.8826], ["O", 0.894, 0.5542, 0.6514], ["B", 0.5524, 0.6551, 0.8913], ["O", 0.7543, 0.5798, 0.9422], ["O", 0.5375, 0.5066, 0.8067], ["O", 0.5088, 0.9277, 0.7097], ["O", 0.6708, 0.4388, 0.6734], ["Al", 0.3021, 0.3167, 0.9464], ["O", 0.0119, 0.4231, 0.9212], ["O", 0.1572, 0.0083, 0.9249], ["O", 0.8438, 0.3844, 0.7615], ["O", 0.537, 0.347, 0.9101], ["O", 0.5132, 0.7498, 0.8895], ["O", 0.0948, 0.3902, 0.6654], ["O", 0.7902, 0.6712, 0.6186], ["O", 0.3295, 0.9102, 0.6726], ["O", 0.305, 0.2684, 0.8626], ["O", 0.8091, 0.6759, 0.7024], ["O", 0.1689, 0.1293, 0.6624], ["Al", 0.0176, 0.5814, 0.8375], ["O", 0.2058, 0.3577, 0.6206], ["O", 0.1358, 0.8478, 0.6214], ["O", 0.3586, 0.7156, 0.9623], ["O", 0.181, 0.6654, 0.6469], ["O", 0.2676, 0.1364, 0.617], ["O", 0.7984, 0.2734, 0.8715], ["O", 0.7833, 0.9355, 0.6693], ["O", 0.0487, 0.0424, 0.8795], ["Al", 0.6006, 0.8779, 0.6849], ["B", 0.7282, 0.8787, 0.9405], ["Al", 0.9924, 0.6772, 0.8912], ["O", 0.1891, 0.5924, 0.8302], ["O", 0.6541, 0.3081, 0.9624], ["Al", 0.1589, 0.4952, 0.6356], ["Al", 0.2545, 0.2041, 0.8266], ["B", 0.3977, 0.3629, 0.7245], ["B", 0.1667, 0.0203, 0.9545], ["B", 0.7089, 0.2778, 0.7645], ["O", 0.4346, 0.6686, 0.8323], ["O", 0.2896, 0.3378, 0.9108], ["O", 0.5949, 0.0428, 0.878], ["O", 0.4726, 0.7615, 0.6605], ["Al", 0.1599, 0.1106, 0.6991], ["O", 0.3686, 0.878, 0.9152], ["Al", 0.2111, 0.8321, 0.7015], ["O", 0.3835, 0.2275, 0.8021], ["O", 0.0919, 0.3457, 0.8685], ["B", 0.8931, 0.0386, 0.6853]]}, "structure_after_r2scan": {"lattice_angstrom": [[9.567, 5.524, 0.0], [-9.567, 5.524, 0.0], [0.0, 0.0, 48.312]], "sites_fractional": [["Ga", 0.0015, 0.497, 0.5792], ["Ga", 0.1612, 0.8352, 0.5828], ["Ga", 0.9927, 0.9997, 0.5798], ["Ga", 0.1698, 0.333, 0.5825], ["Ga", 0.3364, 0.6644, 0.5802], ["Ga", 0.3263, 0.1638, 0.5805], ["Ga", 0.499, 0.5033, 0.5795], ["Ga", 0.6675, 0.8349, 0.5791], ["Ga", 0.4936, 0.9952, 0.5812], ["Ga", 0.6667, 0.3368, 0.582], ["Ga", 0.8297, 0.6684, 0.5816], ["Ga", 0.8297, 0.1681, 0.5801], ["N", 0.169, 0.6706, 0.5692], ["N", 0.3292, 0.9977, 0.5684], ["N", 0.1613, 0.1657, 0.5672], ["N", 0.3311, 0.4977, 0.5664], ["N", 0.4994, 0.8326, 0.5671], ["N", 0.4971, 0.3324, 0.5687], ["N", 0.666, 0.6689, 0.5662], ["N", 0.8293, 0.0016, 0.5665], ["N", 0.6585, 0.1669, 0.5678], ["N", 0.8351, 0.5028, 0.5679], ["N", 0.9971, 0.833, 0.5676], ["N", 0.0017, 0.3297, 0.5672], ["Ga", 0.1673, 0.6681, 0.5277], ["Ga", 0.3327, 0.9994, 0.5275], ["Ga", 0.1656, 0.1672, 0.5271], ["Ga", 0.3326, 0.4991, 0.5267], ["Ga", 0.5001, 0.8333, 0.5268], ["Ga", 0.4999, 0.333, 0.5276], ["Ga", 0.6671, 0.6672, 0.5265], ["Ga", 0.833, 0.0004, 0.5266], ["Ga", 0.6652, 0.1669, 0.5274], ["Ga", 0.8334, 0.5007, 0.5274], ["Ga", 0.9996, 0.8328, 0.5274], ["Ga", 0.0009, 0.3321, 0.5271], ["N", 0.0, 0.5, 0.5138], ["N", 0.1667, 0.8333, 0.5138], ["N", 0.0, 0.0, 0.5138], ["N", 0.1667, 0.3333, 0.5138], ["N", 0.3333, 0.6667, 0.5138], ["N", 0.3333, 0.1667, 0.5138], ["N", 0.5, 0.5, 0.5138], ["N", 0.6667, 0.8333, 0.5138], ["N", 0.5, 0.0, 0.5138], ["N", 0.6667, 0.3333, 0.5138], ["N", 0.8333, 0.6667, 0.5138], ["N", 0.8333, 0.1667, 0.5138], ["Ga", 0.0, 0.5, 0.4732], ["Ga", 0.1667, 0.8333, 0.4732], ["Ga", 0.0, 0.0, 0.4732], ["Ga", 0.1667, 0.3333, 0.4732], ["Ga", 0.3333, 0.6667, 0.4732], ["Ga", 0.3333, 0.1667, 0.4732], ["Ga", 0.5, 0.5, 0.4732], ["Ga", 0.6667, 0.8333, 0.4732], ["Ga", 0.5, 0.0, 0.4732], ["Ga", 0.6667, 0.3333, 0.4732], ["Ga", 0.8333, 0.6667, 0.4732], ["Ga", 0.8333, 0.1667, 0.4732], ["N", 0.1667, 0.6667, 0.46], ["N", 0.3333, 1.0, 0.46], ["N", 0.1667, 0.1667, 0.46], ["N", 0.3333, 0.5, 0.46], ["N", 0.5, 0.8333, 0.46], ["N", 0.5, 0.3333, 0.46], ["N", 0.6667, 0.6667, 0.46], ["N", 0.8333, 1.0, 0.46], ["N", 0.6667, 0.1667, 0.46], ["N", 0.8333, 0.5, 0.46], ["N", 0.0, 0.8333, 0.46], ["N", 1.0, 0.3333, 0.46], ["Ga", 0.1667, 0.6667, 0.4195], ["Ga", 0.3333, 1.0, 0.4195], ["Ga", 0.1667, 0.1667, 0.4195], ["Ga", 0.3333, 0.5, 0.4195], ["Ga", 0.5, 0.8333, 0.4195], ["Ga", 0.5, 0.3333, 0.4195], ["Ga", 0.6667, 0.6667, 0.4195], ["Ga", 0.8333, 1.0, 0.4195], ["Ga", 0.6667, 0.1667, 0.4195], ["Ga", 0.8333, 0.5, 0.4195], ["Ga", 0.0, 0.8333, 0.4195], ["Ga", 1.0, 0.3333, 0.4195], ["N", 0.0, 0.5, 0.4062], ["N", 0.1667, 0.8333, 0.4062], ["N", 0.0, 0.0, 0.4062], ["N", 0.1667, 0.3333, 0.4062], ["N", 0.3333, 0.6667, 0.4062], ["N", 0.3333, 0.1667, 0.4062], ["N", 0.5, 0.5, 0.4062], ["N", 0.6667, 0.8333, 0.4062], ["N", 0.5, 0.0, 0.4062], ["N", 0.6667, 0.3333, 0.4062], ["N", 0.8333, 0.6667, 0.4062], ["N", 0.8333, 0.1667, 0.4062], ["Ga", 0.0, 0.5, 0.3657], ["Ga", 0.1667, 0.8333, 0.3657], ["Ga", 0.0, 0.0, 0.3657], ["Ga", 0.1667, 0.3333, 0.3657], ["Ga", 0.3333, 0.6667, 0.3657], ["Ga", 0.3333, 0.1667, 0.3657], ["Ga", 0.5, 0.5, 0.3657], ["Ga", 0.6667, 0.8333, 0.3657], ["Ga", 0.5, 0.0, 0.3657], ["Ga", 0.6667, 0.3333, 0.3657], ["Ga", 0.8333, 0.6667, 0.3657], ["Ga", 0.8333, 0.1667, 0.3657], ["N", 0.1667, 0.6667, 0.3525], ["N", 0.3333, 1.0, 0.3525], ["N", 0.1667, 0.1667, 0.3525], ["N", 0.3333, 0.5, 0.3525], ["N", 0.5, 0.8333, 0.3525], ["N", 0.5, 0.3333, 0.3525], ["N", 0.6667, 0.6667, 0.3525], ["N", 0.8333, 1.0, 0.3525], ["N", 0.6667, 0.1667, 0.3525], ["N", 0.8333, 0.5, 0.3525], ["N", 0.0, 0.8333, 0.3525], ["N", 1.0, 0.3333, 0.3525], ["H", 0.3333, 1.0, 0.3314], ["H", 0.1667, 0.1667, 0.3314], ["H", 0.3333, 0.5, 0.3314], ["H", 0.5, 0.8333, 0.3314], ["H", 0.6667, 0.6667, 0.3314], ["H", 0.6667, 0.1667, 0.3314], ["H", 0.8333, 0.5, 0.3314], ["H", 0.0, 0.8333, 0.3314], ["H", 1.0, 0.3333, 0.3314], ["Ga", 0.0035, 0.5064, 0.0011], ["Ga", 0.1735, 0.838, 0.9994], ["Ga", 0.0037, 0.9986, 0.9989], ["Ga", 0.1669, 0.3337, 0.0019], ["Ga", 0.3351, 0.6678, 0.9988], ["Ga", 0.3344, 0.1665, 0.0013], ["Ga", 0.4979, 0.4934, 0.999], ["Ga", 0.6631, 0.8282, 0.9988], ["Ga", 0.5052, 0.9986, 0.0009], ["Ga", 0.6668, 0.3303, 0.0012], ["Ga", 0.8315, 0.6787, 0.9986], ["Ga", 0.8402, 0.1692, 0.002], ["N", 0.1708, 0.6718, 0.0132], ["N", 0.3404, 0.0031, 0.0133], ["N", 0.1675, 0.1672, 0.0143], ["N", 0.3355, 0.5004, 0.0125], ["N", 0.502, 0.8324, 0.014], ["N", 0.5013, 0.3313, 0.0138], ["N", 0.6589, 0.6608, 0.0132], ["N", 0.8347, 0.9967, 0.0118], ["N", 0.6718, 0.1671, 0.0141], ["N", 0.8326, 0.5061, 0.011], ["N", 0.0049, 0.8339, 0.0132], ["N", 0.0029, 0.3382, 0.0143], ["Ga", 0.1682, 0.6684, 0.0535], ["Ga", 0.3343, 0.0003, 0.0537], ["Ga", 0.1664, 0.1663, 0.0541], ["Ga", 0.3344, 0.5008, 0.0533], ["Ga", 0.5004, 0.8331, 0.0537], ["Ga", 0.4998, 0.3333, 0.054], ["Ga", 0.665, 0.6655, 0.0535], ["Ga", 0.8336, 0.9987, 0.0531], ["Ga", 0.6668, 0.1664, 0.0542], ["Ga", 0.8332, 0.5018, 0.053], ["Ga", 0.0009, 0.8333, 0.0534], ["Ga", 0.0007, 0.3341, 0.0544], ["N", 0.0, 0.5, 0.067], ["N", 0.1667, 0.8333, 0.067], ["N", 0.0, 0.0, 0.067], ["N", 0.1667, 0.3333, 0.067], ["N", 0.3333, 0.6667, 0.067], ["N", 0.3333, 0.1667, 0.067], ["N", 0.5, 0.5, 0.067], ["N", 0.6667, 0.8333, 0.067], ["N", 0.5, 0.0, 0.067], ["N", 0.6667, 0.3333, 0.067], ["N", 0.8333, 0.6667, 0.067], ["N", 0.8333, 0.1667, 0.067], ["Ga", 0.0, 0.5, 0.1075], ["Ga", 0.1667, 0.8333, 0.1075], ["Ga", 0.0, 0.0, 0.1075], ["Ga", 0.1667, 0.3333, 0.1075], ["Ga", 0.3333, 0.6667, 0.1075], ["Ga", 0.3333, 0.1667, 0.1075], ["Ga", 0.5, 0.5, 0.1075], ["Ga", 0.6667, 0.8333, 0.1075], ["Ga", 0.5, 0.0, 0.1075], ["Ga", 0.6667, 0.3333, 0.1075], ["Ga", 0.8333, 0.6667, 0.1075], ["Ga", 0.8333, 0.1667, 0.1075], ["N", 0.1667, 0.6667, 0.1208], ["N", 0.3333, 1.0, 0.1208], ["N", 0.1667, 0.1667, 0.1208], ["N", 0.3333, 0.5, 0.1208], ["N", 0.5, 0.8333, 0.1208], ["N", 0.5, 0.3333, 0.1208], ["N", 0.6667, 0.6667, 0.1208], ["N", 0.8333, 1.0, 0.1208], ["N", 0.6667, 0.1667, 0.1208], ["N", 0.8333, 0.5, 0.1208], ["N", 0.0, 0.8333, 0.1208], ["N", 1.0, 0.3333, 0.1208], ["Ga", 0.1667, 0.6667, 0.1613], ["Ga", 0.3333, 1.0, 0.1613], ["Ga", 0.1667, 0.1667, 0.1613], ["Ga", 0.3333, 0.5, 0.1613], ["Ga", 0.5, 0.8333, 0.1613], ["Ga", 0.5, 0.3333, 0.1613], ["Ga", 0.6667, 0.6667, 0.1613], ["Ga", 0.8333, 1.0, 0.1613], ["Ga", 0.6667, 0.1667, 0.1613], ["Ga", 0.8333, 0.5, 0.1613], ["Ga", 0.0, 0.8333, 0.1613], ["Ga", 1.0, 0.3333, 0.1613], ["N", 0.0, 0.5, 0.1745], ["N", 0.1667, 0.8333, 0.1745], ["N", 0.0, 0.0, 0.1745], ["N", 0.1667, 0.3333, 0.1745], ["N", 0.3333, 0.6667, 0.1745], ["N", 0.3333, 0.1667, 0.1745], ["N", 0.5, 0.5, 0.1745], ["N", 0.6667, 0.8333, 0.1745], ["N", 0.5, 0.0, 0.1745], ["N", 0.6667, 0.3333, 0.1745], ["N", 0.8333, 0.6667, 0.1745], ["N", 0.8333, 0.1667, 0.1745], ["Ga", 0.0, 0.5, 0.215], ["Ga", 0.1667, 0.8333, 0.215], ["Ga", 0.0, 0.0, 0.215], ["Ga", 0.1667, 0.3333, 0.215], ["Ga", 0.3333, 0.6667, 0.215], ["Ga", 0.3333, 0.1667, 0.215], ["Ga", 0.5, 0.5, 0.215], ["Ga", 0.6667, 0.8333, 0.215], ["Ga", 0.5, 0.0, 0.215], ["Ga", 0.6667, 0.3333, 0.215], ["Ga", 0.8333, 0.6667, 0.215], ["Ga", 0.8333, 0.1667, 0.215], ["N", 0.1667, 0.6667, 0.2283], ["N", 0.3333, 1.0, 0.2283], ["N", 0.1667, 0.1667, 0.2283], ["N", 0.3333, 0.5, 0.2283], ["N", 0.5, 0.8333, 0.2283], ["N", 0.5, 0.3333, 0.2283], ["N", 0.6667, 0.6667, 0.2283], ["N", 0.8333, 1.0, 0.2283], ["N", 0.6667, 0.1667, 0.2283], ["N", 0.8333, 0.5, 0.2283], ["N", 0.0, 0.8333, 0.2283], ["N", 1.0, 0.3333, 0.2283], ["H", 0.3333, 1.0, 0.2494], ["H", 0.1667, 0.1667, 0.2494], ["H", 0.3333, 0.5, 0.2494], ["H", 0.5, 0.8333, 0.2494], ["H", 0.6667, 0.6667, 0.2494], ["H", 0.6667, 0.1667, 0.2494], ["H", 0.8333, 0.5, 0.2494], ["H", 0.0, 0.8333, 0.2494], ["H", 1.0, 0.3333, 0.2494], ["Al", 0.4851, 0.8287, 0.9449], ["O", 0.6089, 0.9127, 0.7622], ["O", 0.5233, 0.5325, 0.617], ["B", 0.2266, 0.6516, 0.7403], ["O", 0.9641, 0.1884, 0.6845], ["O", 0.9941, 0.7292, 0.8475], ["O", 0.0177, 0.5352, 0.8746], ["B", 0.5392, 0.352, 0.6814], ["Al", 0.5143, 0.1603, 0.8024], ["B", 0.7648, 0.6146, 0.9172], ["O", 0.8302, 0.895, 0.9265], ["B", 0.6988, 0.1421, 0.8886], ["O", 0.4657, 0.3609, 0.656], ["Al", 0.1181, 0.3795, 0.8319], ["O", 0.3454, 0.7696, 0.8604], ["O", 0.5493, 0.9985, 0.9632], ["O", 0.8647, 0.674, 0.8978], ["Al", 0.0053, 0.0032, 0.9191], ["Al", 0.5667, 0.6009, 0.837], ["Al", 0.1207, 0.0027, 0.6356], ["B", 0.9579, 0.4761, 0.7413], ["O", 0.8195, 0.7707, 0.9678], ["O", 0.0891, 0.6616, 0.9252], ["O", 0.1637, 0.9663, 0.7086], ["Al", 0.0105, 0.2751, 0.9433], ["Al", 0.9835, 0.8442, 0.6959], ["O", 0.4537, 0.4022, 0.7518], ["O", 0.0983, 0.5376, 0.7478], ["O", 0.628, 0.0427, 0.666], ["O", 0.641, 0.8213, 0.9591], ["O", 0.9677, 0.9816, 0.6177], ["Al", 0.2969, 0.2806, 0.6408], ["Al", 0.8656, 0.5526, 0.6895], ["Al", 0.6503, 0.508, 0.639], ["B", 0.9806, 0.3091, 0.6713], ["B", 0.6029, 0.0258, 0.771], ["O", 0.5162, 0.448, 0.7043], ["O", 0.3499, 0.6518, 0.7412], ["O", 0.3547, 0.6417, 0.6182], ["B", 0.8458, 0.6418, 0.8418], ["O", 0.8322, 0.5101, 0.8358], ["O", 0.9715, 0.0027, 0.7022], ["O", 0.9072, 0.4773, 0.7159], ["Al", 0.6022, 0.3929, 0.9415], ["Al", 0.825, 0.8319, 0.6387], ["O", 0.7518, 0.6816, 0.8428], ["Al", 0.0622, 0.7275, 0.6498], ["Al", 0.4319, 0.3668, 0.8884], ["Al", 0.504, 0.3795, 0.784], ["O", 0.7164, 0.1617, 0.7646], ["O", 0.6178, 0.2085, 0.8309], ["O", 0.4831, 0.9507, 0.6195], ["O", 0.1774, 0.2825, 0.817], ["Al", 0.6433, 0.6324, 0.6968], ["O", 0.6475, 0.6326, 0.9173], ["Al", 0.979, 0.3692, 0.8856], ["Al", 0.5134, 0.066, 0.688], ["O", 0.1857, 0.0172, 0.8335], ["Al", 0.152, 0.2202, 0.8856], ["O", 0.9578, 0.3826, 0.8276], ["O", 0.0607, 0.7297, 0.6879], ["O", 0.3035, 0.1584, 0.9625], ["O", 0.0536, 0.0171, 0.962], ["O", 0.5175, 0.5493, 0.8763], ["O", 0.6247, 0.3084, 0.7781], ["B", 0.339, 0.6742, 0.8421], ["Al", 0.2225, 0.8618, 0.9238], ["B", 0.0476, 0.5352, 0.9377], ["O", 0.0295, 0.5017, 0.9643], ["O", 0.8634, 0.3125, 0.6651], ["O", 0.1666, 0.326, 0.9629], ["O", 0.8513, 0.1924, 0.9631], ["O", 0.5084, 0.2191, 0.691], ["Al", 0.8538, 0.4012, 0.6368], ["O", 0.7129, 0.1726, 0.9159], ["Al", 0.1049, 0.9224, 0.8616], ["O", 0.7914, 0.1598, 0.6166], ["O", 0.6059, 0.7605, 0.7102], ["O", 0.0246, 0.1752, 0.9167], ["Al", 0.6619, 0.0135, 0.6324], ["O", 0.6989, 0.3846, 0.6198], ["Al", 0.5222, 0.6771, 0.6351], ["O", 0.2844, 0.2715, 0.7165], ["O", 0.492, 0.0142, 0.7855], ["O", 0.983, 0.8559, 0.6581], ["Al", 0.3682, 0.8261, 0.6466], ["Al", 0.5086, 0.8063, 0.7358], ["Al", 0.6833, 0.16, 0.9502], ["O", 0.2343, 0.7749, 0.7326], ["O", 0.6704, 0.8473, 0.6196], ["O", 0.2008, 0.8965, 0.9622], ["O", 0.0123, 0.4633, 0.6163], ["O", 0.4787, 0.4308, 0.961], ["O", 0.6509, 0.6649, 0.6591], ["O", 0.1592, 0.8431, 0.8879], ["Al", 0.7822, 0.3234, 0.8388], ["Al", 0.467, 0.8567, 0.886], ["O", 0.9092, 0.5667, 0.6525], ["B", 0.5657, 0.6495, 0.8981], ["O", 0.7702, 0.5335, 0.9378], ["O", 0.5456, 0.4965, 0.8099], ["O", 0.5299, 0.9438, 0.7112], ["O", 0.6851, 0.451, 0.6741], ["Al", 0.3077, 0.3127, 0.9473], ["O", 0.0173, 0.4132, 0.9214], ["O", 0.1731, 0.0029, 0.9251], ["O", 0.8622, 0.4079, 0.7625], ["O", 0.532, 0.3286, 0.9096], ["O", 0.5243, 0.7458, 0.9028], ["O", 0.1134, 0.4118, 0.666], ["O", 0.7997, 0.678, 0.6189], ["O", 0.3453, 0.925, 0.6746], ["O", 0.309, 0.2624, 0.8633], ["O", 0.8226, 0.6865, 0.703], ["O", 0.1805, 0.1378, 0.6629], ["Al", 0.0269, 0.5671, 0.8383], ["O", 0.213, 0.3616, 0.6209], ["O", 0.1429, 0.8575, 0.6214], ["O", 0.3512, 0.692, 0.9621], ["O", 0.197, 0.6827, 0.6465], ["O", 0.277, 0.1449, 0.6174], ["O", 0.8041, 0.2588, 0.8728], ["O", 0.7949, 0.948, 0.6683], ["O", 0.0533, 0.027, 0.882], ["Al", 0.6135, 0.8891, 0.6854], ["B", 0.7647, 0.8223, 0.9492], ["Al", 0.0177, 0.6738, 0.8914], ["O", 0.1988, 0.5764, 0.8319], ["O", 0.6394, 0.2841, 0.9633], ["Al", 0.1749, 0.5108, 0.6357], ["Al", 0.2626, 0.1939, 0.8272], ["B", 0.4119, 0.3706, 0.7256], ["B", 0.1809, 0.0187, 0.9544], ["B", 0.7345, 0.2935, 0.7674], ["O", 0.4483, 0.6606, 0.8345], ["O", 0.2906, 0.3302, 0.9118], ["O", 0.6084, 0.0195, 0.8776], ["O", 0.4847, 0.7726, 0.6607], ["Al", 0.1682, 0.1235, 0.6999], ["O", 0.39, 0.8714, 0.9182], ["Al", 0.2236, 0.8481, 0.703], ["O", 0.3924, 0.2189, 0.8023], ["O", 0.0943, 0.3286, 0.8688], ["B", 0.9062, 0.0496, 0.6843]]}, "definitions": "The barrier for holes is the channel's valence edge less the insulator's, and that for electrons is the insulator's conduction edge less the channel's. By our own rule, the glass's valence edge passes over one filled level for every 20 anions, which in oxides usually puts it 0.2 to 0.7 eV under the highest, and with nitrogen can put it further. Its conduction edge passes over up to as many empty levels that are spread over fewer than ten atoms.", "run_times": ["r²SCAN and HSE06 on the channel's crystal (4 atoms): 11 s on 16 vCPUs (Intel Xeon).", "melt, quench and vibrations of the glass with PET-MAD, 6 runs (125 atoms): 1,975 to 2,068 s each on 4 vCPUs (AMD EPYC).", "r²SCAN relaxation of the glass in the DFT code, 6 runs (125 atoms): 173 to 475 s each on 16 vCPUs (AMD EPYC, Intel Xeon).", "levels of the glass in the DFT code, once with HSE06 and twice with dielectric-dependent PBE0, 6 runs (125 atoms): 209 to 806 s each on 16 vCPUs (AMD EPYC).", "melt and quench of the insulator on the channel with PET-MAD, 10 runs (312 atoms): 1,537 to 1,995 s each on 16 vCPUs (AMD EPYC).", "r²SCAN relaxation of the stack in the DFT code, 10 runs (402 atoms): 448 to 1,365 s each on 16 vCPUs (AMD EPYC, Intel Xeon)."]}